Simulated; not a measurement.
{"formula": "Rb2MgGeBr6", "space_group": "Fm-3m", "property": "relaxed structure and formation energy", "method": {"name": "r²SCAN+rVV10", "program": "dft"}, "notes": ["A learned potential took the relaxation's first steps, and DFT finished it. No distortion of lower symmetry was looked for, except any that an order of spins or orbitals brings, so the crystal may be unstable against one.", "The hull is built from a list of measured and predicted phases of these elements, in the same method. Most of those were relaxed by a learned potential and then loosely by DFT, which in a few left the potential's cell as it was.", "The formation energy is relative to bcc Rb, hcp Mg, diamond Ge and solid Br₂.", "Our list of phases has no other structure of this formula, so none was compared.", "The gap of a halide in r²SCAN+rVV10 is typically 25 to 35% too narrow, by our tests."], "structure": {"cell": {"a": 10.784}, "sites": [["Rb", "8c", 0.25, 0.25, 0.25], ["Mg", "4a", 0, 0, 0], ["Ge", "4b", 0.5, 0.5, 0.5], ["Br", "24e", 0.2453, 0, 0]], "relaxed_in": "r²SCAN+rVV10", "before_relaxation": {"source": "a calculated one from the Alexandria database", "space_group": "Fm-3m", "cell": {"a": 10.984}, "sites": [["Rb", "8c", 0.25, 0.25, 0.25], ["Mg", "4a", 0, 0, 0], ["Ge", "4b", 0.5, 0.5, 0.5], ["Br", "24e", 0.2453, 0, 0]]}}, "values": {"formation_energy_eV_per_atom": -1.477, "energy_above_hull_meV_per_atom": 41, "cohesive_energy_eV_per_atom": 3.12, "band_gap_eV": 2.71, "gap_is_direct": false, "least_direct_gap_eV": 3.14, "density_g_per_cm3": 3.96, "volume_Å3_per_atom": 31.35, "magnetic_order": "none", "dimensions_of_bonding": 3, "is_polar": false, "nearest_neighbours_Å": {"Mg–Br": 2.65, "Ge–Br": 2.75, "Rb–Br": 3.81}, "neighbours": {"Rb": "12 Br at 3.81 Å [RbBr₁₂ cuboctahedron]", "Mg": "6 Br at 2.65 Å [MgBr₆ octahedron]", "Ge": "6 Br at 2.75 Å [GeBr₆ octahedron]", "Br": "1 Mg at 2.65 Å, 1 Ge at 2.75 Å and 4 Rb at 3.81 Å"}, "lowest_mixture_of_other_formulas": [{"formula": "RbMgBr3", "space_group": "P6_3/mmc", "share_of_atoms": 0.5, "formation_energy_eV_per_atom": -1.848, "structure_is_by_analogy": true}, {"formula": "RbGeBr3", "space_group": "P2_12_12_1", "share_of_atoms": 0.5, "formation_energy_eV_per_atom": -1.19, "structure_is_by_analogy": true}], "energy_above_that_mixture_meV_per_atom": 41}, "notes_on_the_results": {"notes": ["Through its 6 Br, Mg shares corners with 6 Ge. Through its 6 Br, Ge shares corners with 6 Mg. That count leaves out Rb.", "The RbGeBr₃ in the mixture lies 4 meV per atom below a measured form, which is in space group Pna2_1 (COD 1541040).", "No moments survive from a start with parallel spins.", "The band gap is indirect, from W to L. The least direct gap lies at L."], "on_the_method": {"known_error": "On compounds with a large volume per atom in our tests, it missed measured formation enthalpies by 0.06 eV per atom and volumes by 1.7% on average. Its competing phases and elements may have used any of our builds. Put on one zero, their energies agreed within 0.13 meV per atom in nine of ten, but about one magnetic run in fifty ended in another state."}}, "run_times": {"relaxation_and_ground_state": ["The learned potential PET-MAD, first guess at the structure, which DFT may not use (10 atoms): 10 s on 4 vCPUs (Intel Xeon).", "r²SCAN+rVV10 single point, 2 runs (10 atoms): 7 s (5×5×5 k-mesh) and 8 s (3×3×3 k-mesh, spin-polarised) on 4 vCPUs (Intel Xeon).", "r²SCAN+rVV10 relaxation (10 atoms, 3×3×3 k-mesh, 5 steps): 9 s on 4 vCPUs (Intel Xeon).", "r²SCAN+rVV10 single point with band energies, 2 runs (10 atoms, 3×3×3 k-mesh): 6 s (bands at 13 k-points) and 11 s (bands at 22 k-points) on 4 vCPUs (Intel Xeon).", "Together these used 3.4 vCPU-minutes."]}}